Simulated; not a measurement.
{"series": "Ions by the loss of I from AlClₙI, in the gas", "what_changes": "the number of Cl ligands, n", "about": "These values are gathered from the members' own records, and the series may have further members that aren't given here. A pair of members is compared in the methods that have both. The methods disagree on it if two put it in opposite orders, each by more than any stated margin, and it's otherwise too close to tell if one is within that margin. Signs are counted likewise. A percentage is null where the mean size is within the margin. Agreement between methods doesn't show that they're right.", "quantities": [{"quantity": "the threshold at 0 K of dissociative attachment, with the electron on what is lost, in eV", "methods_and_checks": ["A threshold is the least energy that an electron has to bring for the parts at rest, with no barrier or resonance calculated, and a negative one means that the step gives out energy. Single points in PySCF, in a triple-zeta basis with diffuse functions (quadruple zeta for CCSD(T)), on ωB97X-D3(BJ) structures, with a shared spin–orbit shift and, unless the value is vertical, zero-point energy. A member may never have been made. Each ion has the lowest form that any start reached. Other isomers weren't searched for, and may lie lower. Thresholds of attachment aren't checked against measurements."], "members": [{"member": "e⁻ + AlI → Al + I⁻", "ωB97M-V": 0.77, "PBE0-D3(BJ)": 0.7, "r²SCAN-D4": 0.65, "B2GP-PLYP-D3(BJ)": 0.79, "CCSD(T)": 0.68}, {"member": "e⁻ + AlClI → AlCl + I⁻", "ωB97M-V": -1.59, "PBE0-D3(BJ)": -1.21, "r²SCAN-D4": -1.09, "B2GP-PLYP-D3(BJ)": -1.3, "CCSD(T)": -1.45}], "agreement": {"margin": 0.05, "all methods": {"on_each_member's_sign": {"agree": 2, "disagree": 0}, "on_each_pair's_order": {"agree": 1, "disagree": 0}}, "PBE0-D3(BJ) against ωB97M-V": {"on_each_member's_sign": {"agree": 2, "disagree": 0}, "on_each_pair's_order": {"agree": 1, "disagree": 0}, "mean_difference": 0.155, "mean_absolute_difference_as_percent_of_the_mean_size": 19.1, "mean_absolute_difference_in_changes_between_members_as_percent_of_their_mean_size": 19.1}, "r²SCAN-D4 against ωB97M-V": {"on_each_member's_sign": {"agree": 2, "disagree": 0}, "on_each_pair's_order": {"agree": 1, "disagree": 0}, "mean_difference": 0.19, "mean_absolute_difference_as_percent_of_the_mean_size": 26.3, "mean_absolute_difference_in_changes_between_members_as_percent_of_their_mean_size": 26.3}, "B2GP-PLYP-D3(BJ) against ωB97M-V": {"on_each_member's_sign": {"agree": 2, "disagree": 0}, "on_each_pair's_order": {"agree": 1, "disagree": 0}, "mean_difference": 0.155, "mean_absolute_difference_as_percent_of_the_mean_size": 13.1, "mean_absolute_difference_in_changes_between_members_as_percent_of_their_mean_size": 11.4}, "CCSD(T) against ωB97M-V": {"on_each_member's_sign": {"agree": 2, "disagree": 0}, "on_each_pair's_order": {"agree": 1, "disagree": 0}, "mean_difference": 0.025, "mean_absolute_difference_as_percent_of_the_mean_size": 9.7, "mean_absolute_difference_in_changes_between_members_as_percent_of_their_mean_size": 9.7}}}, {"quantity": "the threshold at 0 K of dissociative ionisation, in eV", "methods_and_checks": ["A threshold is the least energy that an electron has to bring for the parts at rest, with no barrier or resonance calculated, and a negative one means that the step gives out energy. Single points in PySCF, in a triple-zeta basis with diffuse functions (quadruple zeta for CCSD(T)), on ωB97X-D3(BJ) structures, with a shared spin–orbit shift and, unless the value is vertical, zero-point energy. A member may never have been made. Each ion has the lowest form that any start reached. Other isomers weren't searched for, and may lie lower. The check that follows covers only the members that are marked as within it. On 16 measured thresholds of dissociative ionisation (of halomethanes, three hydrides and three carbonyls), ωB97M-V is off by a mean of 0.25 eV (2.1%), which passes the limit of 3% that was set beforehand, as do its trends."], "members": [{"member": "e⁻ + AlI → Al⁺ + I + 2 e⁻", "ωB97M-V": 9.35, "PBE0-D3(BJ)": 9.75, "r²SCAN-D4": 9.82, "B2GP-PLYP-D3(BJ)": 9.58, "CCSD(T)": 9.59}, {"member": "e⁻ + AlClI → AlCl⁺ + I + 2 e⁻", "ωB97M-V": 10.62, "PBE0-D3(BJ)": 10.89, "r²SCAN-D4": 10.89, "B2GP-PLYP-D3(BJ)": 10.75, "CCSD(T)": 10.73}], "agreement": {"margin": 0.05, "all methods": {"on_each_member's_sign": {"agree": 2, "disagree": 0}, "on_each_pair's_order": {"agree": 1, "disagree": 0}}, "PBE0-D3(BJ) against ωB97M-V": {"on_each_member's_sign": {"agree": 2, "disagree": 0}, "on_each_pair's_order": {"agree": 1, "disagree": 0}, "mean_difference": 0.335, "mean_absolute_difference_as_percent_of_the_mean_size": 3.4, "mean_absolute_difference_in_changes_between_members_as_percent_of_their_mean_size": 10.2}, "r²SCAN-D4 against ωB97M-V": {"on_each_member's_sign": {"agree": 2, "disagree": 0}, "on_each_pair's_order": {"agree": 1, "disagree": 0}, "mean_difference": 0.37, "mean_absolute_difference_as_percent_of_the_mean_size": 3.7, "mean_absolute_difference_in_changes_between_members_as_percent_of_their_mean_size": 15.7}, "B2GP-PLYP-D3(BJ) against ωB97M-V": {"on_each_member's_sign": {"agree": 2, "disagree": 0}, "on_each_pair's_order": {"agree": 1, "disagree": 0}, "mean_difference": 0.18, "mean_absolute_difference_as_percent_of_the_mean_size": 1.8, "mean_absolute_difference_in_changes_between_members_as_percent_of_their_mean_size": 7.9}, "CCSD(T) against ωB97M-V": {"on_each_member's_sign": {"agree": 2, "disagree": 0}, "on_each_pair's_order": {"agree": 1, "disagree": 0}, "mean_difference": 0.175, "mean_absolute_difference_as_percent_of_the_mean_size": 1.8, "mean_absolute_difference_in_changes_between_members_as_percent_of_their_mean_size": 10.2}}}, {"quantity": "the threshold at 0 K of dissociative attachment, with the electron on what remains, in eV", "methods_and_checks": ["A threshold is the least energy that an electron has to bring for the parts at rest, with no barrier or resonance calculated, and a negative one means that the step gives out energy. Single points in PySCF, in a triple-zeta basis with diffuse functions (quadruple zeta for CCSD(T)), on ωB97X-D3(BJ) structures, with a shared spin–orbit shift and, unless the value is vertical, zero-point energy. A member may never have been made. Each ion has the lowest form that any start reached. Other isomers weren't searched for, and may lie lower. Thresholds of attachment aren't checked against measurements."], "members": [{"member": "e⁻ + AlI → Al⁻ + I", "ωB97M-V": 3.37, "PBE0-D3(BJ)": 3.16, "r²SCAN-D4": 3.07, "B2GP-PLYP-D3(BJ)": 3.4, "CCSD(T)": 3.19}, {"member": "e⁻ + AlClI → AlCl⁻ + I", "ωB97M-V": 1.33, "PBE0-D3(BJ)": 1.48, "r²SCAN-D4": 1.59, "B2GP-PLYP-D3(BJ)": 1.52, "CCSD(T)": 1.34}], "agreement": {"margin": 0.05, "all methods": {"on_each_member's_sign": {"agree": 2, "disagree": 0}, "on_each_pair's_order": {"agree": 1, "disagree": 0}}, "PBE0-D3(BJ) against ωB97M-V": {"on_each_member's_sign": {"agree": 2, "disagree": 0}, "on_each_pair's_order": {"agree": 1, "disagree": 0}, "mean_difference": -0.03, "mean_absolute_difference_as_percent_of_the_mean_size": 7.7, "mean_absolute_difference_in_changes_between_members_as_percent_of_their_mean_size": 17.6}, "r²SCAN-D4 against ωB97M-V": {"on_each_member's_sign": {"agree": 2, "disagree": 0}, "on_each_pair's_order": {"agree": 1, "disagree": 0}, "mean_difference": -0.02, "mean_absolute_difference_as_percent_of_the_mean_size": 11.9, "mean_absolute_difference_in_changes_between_members_as_percent_of_their_mean_size": 27.5}, "B2GP-PLYP-D3(BJ) against ωB97M-V": {"on_each_member's_sign": {"agree": 2, "disagree": 0}, "on_each_pair's_order": {"agree": 1, "disagree": 0}, "mean_difference": 0.11, "mean_absolute_difference_as_percent_of_the_mean_size": 4.7, "mean_absolute_difference_in_changes_between_members_as_percent_of_their_mean_size": 7.8}, "CCSD(T) against ωB97M-V": {"on_each_member's_sign": {"agree": 2, "disagree": 0}, "on_each_pair's_order": {"agree": 1, "disagree": 0}, "mean_difference": -0.085, "mean_absolute_difference_as_percent_of_the_mean_size": 4.0, "mean_absolute_difference_in_changes_between_members_as_percent_of_their_mean_size": 9.3}}}]}